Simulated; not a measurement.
{"subject": "Diffusion of one Ag adatom on Si(111), with one CH₃ on each top Si atom", "series": ["Adatoms on Si(111), with one CH₃ on each top Si atom, in which the adatom changes"], "substrate": "The cell has C₉H₃₆Si₅₄ and one adatom, in 11.53 × 11.53 Å at 120°, and is 26.4 Å high. The slab was cut from the bulk crystal, with 3 bilayers and an H-capped back. The lowest bilayer and its H are held. Its lattice constants are r²SCAN+rVV10's. The clean slab was relaxed in each semilocal method, also from one random shake, which found nothing lower by over 0.02 eV.", "method": {"r²SCAN+rVV10": "Plane-wave PAW in the DFT code, with a cutoff of 510 eV (the middle of a smooth one), 2 × 2 k-points centred on Γ, Gaussian smearing of 0.01 eV extrapolated to zero, and a dipole correction. Spin is collinear, with a free moment. Each site and saddle is converged to 0.03 eV/Å on DFT's own forces, and each saddle's DFT curvature along its path is negative or nearly zero, unless a doubt says otherwise. Forces had an SCF tolerance of 1e-6 eV an atom, which is looser than the default. Each energy had the default, and the program's search for lower electronic states.", "rev-vdW-DF2": "Converged in the same way in the same cell, with a cutoff of 510 eV. Its points began at r²SCAN+rVV10's, and it had no search of its own for other sites or paths.", "PBEsol": "Converged in the same way in the same cell, with a cutoff of 510 eV. Its points began at r²SCAN+rVV10's, and it had no search of its own for other sites or paths.", "HSE06+D3(BJ)": "Single points on r²SCAN+rVV10's structures, at 510 eV, with the search for lower electronic states. D3 has its published weights, under which its coefficients can jump along a path, so the barriers are HSE06's without it. Only each route's highest saddle was repeated.", "search": "The learned potential PET-MAD-S v1.6.0 and then PET-OMat-S v1.0.0, corrected to this case's 340 r²SCAN+rVV10 points, proposed the structures. From 8 unlike places it found 48 sites and traced 72 paths between sites. Exchange with the surface's atoms isn't covered. Those counts may include copies that differ only by a turn of a methyl group. Every energy here is DFT's, but which sites a saddle joins, and the stability of each point in other directions, rest on that corrected potential. Two uncorrected potentials also relaxed starts on and between the surface's caps. DFT tried 4 proposals of theirs, which gave no site under the lowest until then. Routes that stop at a minimum beneath the surface weren't sought.", "left_out": "The energies have no zero-point or thermal part, and no spin–orbit coupling. The cell is neutral, and the surface has no defects but those named."}, "known_errors": ["Against 87 measured barriers on flat faces, mostly of metals, r²SCAN+rVV10's median error is 26% (0.08 eV), more often too high than too low, which misses our mark of 20%. Between cases that share an adatom or a substrate and differ by over 0.1 eV, it has the right order in 169 of 186 pairs, with a mean error of 47% of the mean difference. The measurements have errors too, and those of different laboratories sometimes differ severalfold. Only 9 of them aren't on metals (Ge(001), Si(001), TiO2(110), graphene), and there the median error is 31% (0.09 eV), or 26% in PBEsol.", "Against 26 measured adsorption energies of metal atoms, nearly all on metals, r²SCAN+rVV10's median error is 26% (0.53 eV; always guessing the measured median gives 15%), and it binds too strongly in 21. That misses our mark of 10%.", "A harder search from other starts, begun on another potential, was made for 19 random cases of this sort (4 slower ones, on the less symmetric faces above all, had not ended, and may do worse). It changed 1 of 18 barriers by over 0.03 eV (+0.12 eV), and 3 more had a value in only one of the searches. Rearranged structures are only met by chance, and it met one over 0.1 eV below the usual search's lowest in 4 of those cases. In one its lowest site was 0.1 eV (3%) lower.", "Thicker or wider slabs of this sort weren't tried with an adatom."], "meanings": "An adsorption energy is from the clean slab and the free atom, and is negative where the atom binds. A barrier for hopping is the highest saddle on the lowest route that was found from the adatom's lowest site to a copy of it, less that site's energy. A structure counts as rearranged, and not as a site, if an atom of the slab has left its place, or if the adatom lies over 2 Å below where it would touch the slab from above (by covalent radii). The capping C isn't counted in that height, so a site may lie between the caps or under them. At a site no such C has come off the slab. Hydrogen isn't counted in that height, and at a site the hydrogens may have turned, and one may have left its atom, by up to 4.2 Å.", "doubts": ["Some of these results are doubtful; see the notes after them."], "energies_eV": {"adsorption energy": {"r²SCAN+rVV10": -0.251, "PBEsol": -0.137, "HSE06+D3(BJ)": -0.242}, "adsorption energy in a structure with a surface bond to H opened": {"r²SCAN+rVV10": 0.878, "rev-vdW-DF2": 0.889, "PBEsol": 0.64}}, "not_found": ["rev-vdW-DF2 lacks a value where a point relaxed away to another place.", "r²SCAN+rVV10 has no barrier for hopping in the easiest direction, as its search ended with no route whose site and highest saddle it had both matched to converged ones."], "agreement_between_methods": ["The adsorption energy spans 0.114 eV among these 3 methods, or 54% of their mean size.", "The adsorption energy in a structure with a surface bond to H opened spans 0.249 eV among these 3 methods, or 31% of their mean size.", "They agree on the sign of each energy that more than one of them gives."], "sites_and_saddles_in_r²SCAN+rVV10": {"lowest site": {"nearest_neighbours_A": "1 H at 2.56, 1 H at 2.63, 1 H at 2.68, 1 H at 3.08, 1 H at 3.15, 1 H at 3.26, 1 C at 3.31, 1 C at 3.32, 1 C at 3.45", "height_over_the_clean_slab's_outermost_atom_A": 2.12, "most_displaced_atom_of_the_slab_but_any_H_that_keeps_its_bond": "C, by 0.01 Å", "adatom's_Bader_charge_e": 0.01, "adatom's_Hirshfeld_moment_muB": 0.83, "cell's_moment_muB": 1.0, "highest_filled_and_lowest_empty_level_at_the_sampled_k_points_from_the_vacuum_eV": {"r²SCAN+rVV10": [-4.32, -3.39], "HSE06+D3(BJ)": [-4.52, -3.06]}, "atoms_around_the_adatom_A": "Ag 0.00 0.00 0.00; H 1.38 -0.23 -2.14; H -0.74 1.34 -2.13; H -1.03 -1.28 -2.12; H 0.88 2.04 -2.12; H 1.19 -1.99 -2.13; H -2.46 -0.24 -2.12; C 1.80 -1.17 -2.52; C -0.13 2.16 -2.52; C -2.05 -1.17 -2.51; H 2.81 -1.28 -2.11; H -0.54 3.09 -2.11; H -2.64 -1.99 -2.11; H 3.09 1.35 -2.12; H -2.96 2.04 -2.11; H -0.53 -3.56 -2.11"}, "structure with a surface bond to H opened": {"found": "Apart from the search, by a relaxation that began with the atom inside such a bond. Here one C–H bond has gone from 1.09 to 3.19 Å, with that H 1.65 Å from the adatom. Any other method relaxed this structure. The adatom then moved by 0.5 Å in rev-vdW-DF2, so the methods' structures may differ.", "nearest_neighbours_A": "1 H at 1.65, 1 C at 2.18", "height_over_the_clean_slab's_outermost_atom_A": 0.87, "most_displaced_atom_of_the_slab_but_any_H_that_keeps_its_bond": "H, by 2.48 Å, with its neighbours 1 Ag at 1.65 Å", "adatom's_Hirshfeld_moment_muB": 0.27, "atoms_around_the_adatom_A": "Ag 0.00 0.00 0.00; H 0.41 0.04 1.60; C 1.75 -0.04 -1.29; H -1.92 -0.93 -0.91; H -2.06 0.87 -0.89; H 2.25 0.86 -0.92; H -0.07 -2.43 -0.88; H 2.26 -0.92 -0.91; H 0.17 2.48 -0.88; C -2.48 -0.06 -1.30; Si 1.44 -0.06 -3.13; C -0.47 3.28 -1.25; H -1.47 3.12 -0.85; H -3.49 -0.15 -0.91; C -0.49 -3.36 -1.26; H -1.50 -3.46 -0.86; Si -2.43 -0.05 -3.20; H 2.38 3.15 -0.85; Si -0.48 1.06 -3.93"}}, "clean_surface": {"band_edges_on_a_Γ_centred_3x3_mesh_from_the_vacuum_eV": {"r²SCAN+rVV10": [-3.96, -2.72], "HSE06+D3(BJ)": [-4.23, -2.56]}, "the_same_at_the_k_points_of_the_adatom's_runs,_which_can_miss_the_edges": {"r²SCAN+rVV10": [-3.96, -2.73], "HSE06+D3(BJ)": [-4.23, -2.56]}}, "free_atom": {"moment_muB": {"r²SCAN+rVV10": 1.0, "rev-vdW-DF2": 1.0, "PBEsol": 1.0, "HSE06+D3(BJ)": 1.0}}, "notes_on_the_results": {"doubts": ["The search's lowest site opens no bond of the surface's caps. A separate start, with the atom inside one of the surface's bonds to H, ended with one C–H bond open, 1.13 eV higher in r²SCAN+rVV10. That is only a local minimum, and other such structures, which can be far lower, weren't sought.", "The search in r²SCAN+rVV10 stopped at its limit of paths or time, with rival routes untraced, so a barrier may be too high."]}, "run_times": ["r²SCAN+rVV10 relaxation of a clean slab (99 atoms): 86 s on 16 vCPUs (AMD EPYC).", "search for sites and paths on the learned potential PET-MAD-S v1.6.0 (100 atoms): 164 s on 8 vCPUs (AMD EPYC).", "r²SCAN+rVV10 single points that steer the search in the DFT code, 51 runs (100 atoms): 23 to 252 s each on 16 vCPUs (AMD EPYC, AMD EPYC 9755, Intel Xeon, Intel Xeon Platinum 8375C).", "search for sites and paths on the learned potential PET-OMat-S v1.0.0, corrected to the DFT points so far (100 atoms): 14,445 s on 8 vCPUs (AMD EPYC).", "search for sites and paths on the learned potential PET-OMat-S v1.0.0, corrected to the DFT points so far, 11 runs (100 atoms): 5,395 to 12,061 s each on 16 vCPUs (AMD EPYC, Intel Xeon).", "r²SCAN+rVV10 points that settle a minimum, and its search for lower states, in the DFT code, 6 runs (100 atoms): 140 to 1,192 s each on 16 vCPUs (AMD EPYC, Intel Xeon).", "r²SCAN+rVV10 points that settle a saddle, and its search for lower states, in the DFT code, 9 runs (100 atoms): 103 to 338 s each on 16 vCPUs (AMD EPYC, Intel Xeon).", "search for sites between the caps, on the learned potential PET-MAD-S v1.6.0 (100 atoms): 71 s on 16 vCPUs (AMD EPYC).", "search for sites between the caps, on the learned potential PET-OMat-S v1.0.0 (100 atoms): 209 s on 16 vCPUs (AMD EPYC).", "r²SCAN+rVV10 single points that steer the search in the DFT code, 52 runs (100 atoms): 9 to 28 s each on one H100.", "r²SCAN+rVV10 points that settle a minimum, and its search for lower states, in the DFT code, 8 runs (100 atoms): 22 to 59 s each on one H100.", "r²SCAN+rVV10 points that settle a saddle, and its search for lower states, in the DFT code, 15 runs (100 atoms): 31 to 64 s each on one H100.", "r²SCAN+rVV10 single point of a clean slab, with the search for lower states, in the DFT code (99 atoms): 66 s on 16 vCPUs (AMD EPYC).", "r²SCAN+rVV10 states of a free atom in the DFT code (1 atoms): 31 s on 8 vCPUs (AMD EPYC).", "r²SCAN+rVV10 single point of a clean slab, for its band edges, in the DFT code (99 atoms): 8 s on one H200.", "rev-vdW-DF2 relaxation of a clean slab, 2 runs (99 atoms): 27 to 141 s each on 16 vCPUs (AMD EPYC).", "rev-vdW-DF2 points that settle a minimum, and its search for lower states, in the DFT code, 2 runs (100 atoms): 45 to 77 s each on one H100.", "PBEsol relaxation of a clean slab, 2 runs (99 atoms): 20 to 105 s each on 16 vCPUs (AMD EPYC, Intel Xeon).", "PBEsol points that settle a minimum, and its search for lower states, in the DFT code, 2 runs (100 atoms): 27 to 61 s each on one H100.", "rev-vdW-DF2 single point of a clean slab, with the search for lower states, in the DFT code (99 atoms): 82 s on 16 vCPUs (AMD EPYC).", "rev-vdW-DF2 states of a free atom in the DFT code (1 atoms): 23 s on 8 vCPUs (AMD EPYC).", "PBEsol single point of a clean slab, with the search for lower states, in the DFT code (99 atoms): 137 s on 16 vCPUs (Intel Xeon).", "PBEsol states of a free atom in the DFT code (1 atoms): 12 s on 8 vCPUs (AMD EPYC).", "HSE06+D3(BJ) single point of a clean slab, with the search for lower states, in the DFT code (99 atoms): 576 s on 32 vCPUs (AMD EPYC 9755).", "HSE06+D3(BJ) states of a free atom in the DFT code (1 atoms): 24 s on 8 vCPUs (AMD EPYC).", "HSE06+D3(BJ) single point of a clean slab, for its band edges, in the DFT code (99 atoms): 78 s on 32 vCPUs (AMD EPYC 9755).", "HSE06+D3(BJ) single points, with the search for lower states, in the DFT code (100 atoms): 26 s on one H100."]}